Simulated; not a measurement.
{"formula": "Ga2Al", "space_group": "C2/m", "property": "orbital make-up of the electronic states", "method": {"name": "r²SCAN, with Löwdin's projections of the states", "program": "our DFT code", "known_error": "In our tests on 61 crystals, our DFT code and VASP agreed within 0.05 eV on a centre and 1 point on a share nine times in ten, but another choice of orbitals often changes a share by 10 to 60% of itself, and typically moves a centre by 0.1 eV, or by 0.3 for an early metal's d and 0.7 for a metal's p."}, "notes": ["Our DFT code projects the states on free atoms' orbitals, made orthogonal by Löwdin's method, and our own script averages over energy, so counts and shares are approximate.", "A shell's centre is the mean energy of the middle 80% of its filled states, over all its element's atoms, and its marks are the means around their 10% and 90% points. Its count includes its share of the bonds, so a formally empty shell has one too.", "Energies are from the Fermi level, and states are counted down to −17 eV. A shell may have gaps between its marks, so its centre is a mean and needn't be a level. Weight in a distant band can pull a mark far out, and the centre too.", "Densities of states are of both spins, and are converged to about 5%, except beside narrow peaks and in dips. Those at the Fermi level are averaged over about 0.1 eV, so beside a steep edge they take in its tail.", "The rest of the states lies in shells that aren't named, such as most elements' outer s, or in no orbital, as between the atoms."], "structure": {"cell": {"a": 5.046, "b": 2.884, "c": 7.233, "beta": 103.51}, "sites": [["Ga", "4i", 0.4381, 0, 0.3158], ["Al", "2a", 0, 0, 0]], "relaxed_in": "r²SCAN", "starting_structure": "a calculated one from the Alexandria database"}, "values": {"filled_shells": {"Ga 4s": {"electrons_per_atom": 1.2, "centre_eV": -5.69, "lower_mark_eV": -10.3, "upper_mark_eV": -1.4}, "Ga 4p": {"electrons_per_atom": 1.9, "centre_eV": -4.22, "lower_mark_eV": -9.4, "upper_mark_eV": -0.8}, "Al 3p": {"electrons_per_atom": 1.9, "centre_eV": -4.94, "lower_mark_eV": -9.8, "upper_mark_eV": -1.0}}, "states_at_the_fermi_level_per_eV_per_atom": 0.33, "mean_states_per_eV_per_atom_in_ranges_from_the_fermi_level": {"−1.5 to 0 eV": 0.33, "−0.3 to 0 eV": 0.31, "0 to 0.3 eV": 0.36, "0 to 1.5 eV": 0.36}, "shares_at_the_fermi_level_percent": {"Ga 4p": 53, "Al 3p": 17, "Ga 4s": 16, "the rest": 13}, "states_at_the_fermi_level_per_eV_per_atom_of_its_element": {"Ga 4s": 0.079, "Ga 4p": 0.26, "Al 3p": 0.17}}, "ground_state": {"method": "r²SCAN", "program": "our DFT code", "energy_above_hull_meV_per_atom": 65, "magnetic_order": "none"}, "notes_on_the_results": {"notes": ["Within 1.5 eV of the Fermi level the density of states, per eV and atom and averaged over about 0.1 eV, is highest (0.39) at +0.45 eV. Within 1.5 eV of the Fermi level it is lowest (0.30) at −0.40 eV.", "The remaining notes are on the crystal's structure and ground state.", "The crystal's structure is within 0.1 Å of space group R-3m."]}, "run_times": {"this_property": ["Our DFT code, r²SCAN single point with density of states (3 atoms, 14×14×14 k-mesh, 26×26×26 k-mesh for the density of states): 23 s on 16 vCPUs (AMD EPYC)."]}}